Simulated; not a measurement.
{"formula": "Cs2NaAsBr6", "space_group": "Fm-3m", "property": "orbital make-up of the electronic states", "method": {"name": "r²SCAN+rVV10, with Löwdin's projections of the states", "program": "our DFT code", "known_error": "In our tests on 61 crystals, our DFT code and VASP agreed within 0.05 eV on a centre and 1 point on a share nine times in ten, but another choice of orbitals often changes a share by 10 to 60% of itself, and typically moves a centre by 0.1 eV, or by 0.3 for an early metal's d and 0.7 for a metal's p."}, "notes": ["Our DFT code projects the states on free atoms' orbitals, made orthogonal by Löwdin's method, and our own script averages over energy, so counts and shares are approximate.", "A shell's centre is the mean energy of the middle 80% of its filled states, over all its element's atoms, and its marks are the means around their 10% and 90% points. Its count includes its share of the bonds, so a formally empty shell has one too.", "Energies are from the valence-band top, and states are counted down to −17 eV. A shell may have gaps between its marks, so its centre is a mean and needn't be a level. Weight in a distant band can pull a mark far out, and the centre too.", "The shares of the highest filled and the lowest empty state are means over any states that are degenerate with them. Those within 0.3 eV can differ, since a flatter band nearby can outweigh that state.", "The rest of the states lies in shells that aren't named, such as most elements' outer s, or in no orbital, as between the atoms. Most metals' empty p shells aren't projected on, so their neighbours' counts and shares take in part of that weight.", "The empty d shell of Cs isn't projected on, so the other atoms' shares take in part of that weight.", "These states are calculated without spin–orbit coupling, which would split Br 4p and Cs 5p.", "The remaining notes are on the crystal's structure and ground state.", "The gap of a halide in r²SCAN+rVV10 is typically 25 to 35% too narrow, by our tests."], "structure": {"cell": {"a": 10.988}, "sites": [["Cs", "8c", 0.25, 0.25, 0.25], ["Na", "4a", 0, 0, 0], ["As", "4b", 0.5, 0.5, 0.5], ["Br", "24e", 0.2597, 0, 0]], "relaxed_in": "r²SCAN+rVV10", "starting_structure": "a calculated one from the Materials Project"}, "values": {"filled_shells": {"Cs 5p": {"electrons_per_atom": 6.0, "centre_eV": -6.77, "lower_mark_eV": -6.8, "upper_mark_eV": -6.7}, "As 4s": {"electrons_per_atom": 2.0, "centre_eV": -9.29, "lower_mark_eV": -14.5, "upper_mark_eV": -0.3}, "As 4p": {"electrons_per_atom": 2.3, "centre_eV": null, "lower_mark_eV": null, "upper_mark_eV": -3.5}, "Br 4p": {"electrons_per_atom": 5.5, "centre_eV": -1.42, "lower_mark_eV": -3.4, "upper_mark_eV": -0.5}}, "shares_within_0.3_eV_of_the_valence_band_top_percent": {"Br 4p": 82, "As 4s": 16, "the rest": 2}, "shares_within_0.3_eV_of_the_conduction_band_bottom_percent": {"As 4p": 54, "Br 4p": 22, "the rest": 24}, "shares_of_the_highest_filled_state_percent": {"Br 4p": 82, "As 4s": 17, "the rest": 1}, "shares_of_the_lowest_empty_state_percent": {"As 4p": 55, "Br 4p": 17, "the rest": 28}}, "ground_state": {"method": "r²SCAN+rVV10", "program": "our DFT code", "energy_above_hull_meV_per_atom": 25, "magnetic_order": "none"}, "notes_on_the_results": {"notes": ["Part of As 4p lies far down, among the s bands, which pull its lower mark down to −12.4 eV, and can pull its centre too, which comes out at −4.49 eV, so neither is given as a value.", "The highest energy at which Cs 5p holds most of the states is −6.72 eV, and the next band begins 2.50 eV above that."]}, "run_times": {"this_property": ["Our DFT code, r²SCAN+rVV10 single point with density of states (10 atoms, 4×4×4 k-mesh, 9×9×9 k-mesh for the density of states): 17 s on 16 vCPUs (Intel Xeon)."]}}